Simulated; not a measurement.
{"formula": "SrCa3Te4", "space_group": "Cmmm", "property": "band gap under pressure", "method": {"name": "r²SCAN+rVV10, from cells of slightly less and more volume with the shape and atoms relaxed, at 0 K", "program": "dft", "known_error": "In our tests of r²SCAN on nine mostly stiff crystals without moments, the gap's dE/d ln V was on average 1.0 eV from the measured one and its dE/dP 7 meV per GPa, though a soft crystal's error per GPa can be many times that."}, "notes": ["The slopes leave out spin–orbit coupling, which can change them.", "The remaining notes are on the crystal's structure and ground state.", "The gap in r²SCAN+rVV10 is typically 20 to 30% too narrow, by our tests.", "With spin–orbit coupling a gap in r²SCAN+rVV10 is usually too narrow, so it needn't be nearer the real one than the gap without."], "values": {"gap_slope_with_pressure_meV_per_GPa": -67.9, "gap_slope_with_log_volume_eV": 2.74, "least_direct_gap_slope_with_log_volume_eV": 2.74, "hydrostatic_bulk_modulus_GPa": 40.3}, "structure": {"cell": {"a": 9.095, "b": 12.858, "c": 4.545}, "sites": [["Sr", "2a", 0, 0, 0], ["Ca", "2b", 0.5, 0, 0], ["Ca", "4f", 0.25, 0.25, 0.5], ["Te", "4h", 0.2586, 0, 0.5], ["Te", "4i", 0, 0.2543, 0]], "relaxed_in": "r²SCAN+rVV10", "starting_structure": "a calculated one from the Alexandria database"}, "ground_state": {"method": "r²SCAN+rVV10", "program": "dft", "energy_above_hull_meV_per_atom": 9, "band_gap_eV": 1.92, "band_gap_with_spin_orbit_eV": 1.65, "magnetic_order": "none"}, "notes_on_the_results": {"notes": ["With 2% less and more volume (steps of 0.02 in ln V), and the shape and atoms relaxed, the pressure changes by +0.84 and −0.77 GPa, which is a bulk modulus of 40.3 GPa. Each 1% of volume changes a by 0.33%, b by 0.34% and c by 0.33%.", "The r²SCAN+rVV10 gap changes by −56 meV when squeezed and by +53 meV when stretched, so dE/d ln V is 2.74 eV and dE/dP is −67.9 meV per GPa.", "The gap stays direct, so the least direct gap has nearly the same slope."]}, "run_times": {"this_property": ["r²SCAN+rVV10 relaxation in a fixed cell, 6 runs (8 atoms, 128 k-points): from 8 s (1 step) to 11 s (3 steps) on 16 vCPUs (AMD EPYC), summing to 56 s.", "r²SCAN+rVV10 single point with band energies, 3 runs (8 atoms, 32 k-points, bands at 31 k-points): 10 to 15 s each on 4 vCPUs (AMD EPYC), summing to 37 s.", "Together these used 17 vCPU-minutes."]}}